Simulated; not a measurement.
{"material": "bilayer Ta₂NiSe₅", "family": "van der Waals bilayers", "design": {"layer": "Ta2NiSe5"}, "method": "The DFT code. r²SCAN+rVV10 with PAW at 500 eV (700 eV for the lattice) and 0.1 eV of Gaussian smearing, on two layers in about 14 Å or more of vacuum. The lattice and atoms are relaxed, and again with the layers pressed up to 1.2 Å closer, and the lower minimum is kept. Then one layer is moved in steps of 0.1 to 0.25 Å, and the planes of atoms are nudged. Band gaps are found on a k-mesh, where any spin–orbit shift is r²SCAN's, and any shift to HSE06 is interpolated from a mesh that may be coarser.", "check_against_measurements": {"summary": "Against the shear modes of few-layer graphene, hBN and 18 stacks of chalcogenides, measured by Raman scattering or pump and probe, the mean shear stiffness was 38% off in a change between two of them, and it met the check's bar only without Bi₂Te₃ (Zhao et al., 2014), which had been set aside beforehand. It was too low in every case, and by 26 to 62% in the tellurides, among them MnBi₂Te₄ (Bartram et al., 2022), the only magnet or ternary, and one crystal's softer direction was threefold off (Froehlicher et al., 2017). Against breathing modes the normal stiffness was too low in 17 of 20 crystals, and most of its error is from Bi₂Te₃ and MnBi₂Te₄, whose measurements others contradict. The gap was 0.15 Å wider on average than 26 bulk crystals' (Crystallography Open Database), or 0.08 Å without the four whose outermost atoms are pnictogens. The work of separation missed its bar, and at 0.19 J/m² off in a change did no better than predicting none.", "properties": {"shear stiffness": {"bar": "met", "least_change_taken_as_resolved": "40%"}, "normal stiffness": {"bar": "missed, with an error in a change of 76% on all 20 crystals, against a bar of 28%, and 104% for predicting no change", "least_change_taken_as_resolved": "80%"}, "gap between the layers": {"bar": "missed, with an error in a change of 0.33 Å, against a bar of 0.15, and 0.64 for predicting no change", "least_change_taken_as_resolved": "0.35 Å"}}, "failed": {"work of separation": "an error in a change of 0.19 J/m², against a bar of 0.10 and 0.19 for predicting no change"}}, "no_result": "The stack is not at a minimum: its energy falls as some of its planes move.", "run_times": ["r²SCAN+rVV10 single points, 2 runs (16 atoms): 31 to 72 s each on 16 vCPUs (AMD EPYC, Intel Xeon).", "r²SCAN+rVV10 relaxation of the lattice in the DFT code, 2 runs (32 atoms): 631 to 732 s each on 16 vCPUs (AMD EPYC, Intel Xeon).", "r²SCAN+rVV10 relaxation, 3 runs (16 to 32 atoms): 48 to 73 s each on 16 vCPUs (AMD EPYC).", "r²SCAN+rVV10 single points, 22 runs (32 atoms): 154 to 1,574 s each on 16 vCPUs (AMD EPYC, Intel Xeon)."]}